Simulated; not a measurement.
{"series": "on hydroxylated monoclinic HfO₂(-111), with 2.3 terminal OH and 2.3 bridging OH per nm²: MCl₄ binds at O–H and loses Cl as HCl", "what_changes": "the central atom M", "about": "These values are gathered from the members' own records, and the series may have further members that aren't given here. A pair of members is compared in the methods that have both. The methods disagree on it if two put it in opposite orders, each by more than any stated margin, and it's otherwise too close to tell if one is within that margin. Signs are counted likewise. A percentage is null where the mean size is within the margin. Agreement between methods doesn't show that they're right.", "quantities": [{"quantity": "the barrier from the lowest earlier minimum on the surface to the saddle, in eV", "methods_and_checks": ["Plane-wave PAW DFT on slabs in VASP 6.6.1, with no zero-point terms. A learned potential proposed the structures, r²SCAN+rVV10 converged them, and any other method is a single point on those. This sort of step missed our check against measurements. Against 4 measured apparent activation energies, of silanes with silica's OH and of water with Al–CH₃, with zero-point terms added, r²SCAN+rVV10 was off by 0.27 eV on average (31% of their mean size), and too low in 2. On the same structures the error was 0.26 eV (30%) in HSE06-D3(BJ), 0.28 eV (33%) in rev-vdW-DF2, 0.48 eV (56%) in RPBE. Of 5 differences over 0.3 eV between those cases, r²SCAN+rVV10 had the right sign in 3, and was off by 0.45 eV (55%) on average. One reference was measured in supercritical CO₂, and one is our slope through two measured rates. No barrier of a metal precursor, or on a nitride, was checked. As a rough test of energies, one molecule's ligand exchanges in r²SCAN+rVV10 released this share of a whole cycle's measured heat, which includes the film's condensation: 72% for Al₂O₃. These checks, and any counts of repeated searches, are from calculations in our DFT code, another code. On our DFT code's structures for 81 cases, VASP's barriers and energies differed from that code's by a mean 0.016 eV in r²SCAN+rVV10 (1.4% of their mean size), by 0.009 eV or less in HSE06-D3(BJ) and RPBE (under 1%), and by 0.031 eV in rev-vdW-DF2 (3%). In the 38 quickest of 64 cases that were repeated whole, r²SCAN+rVV10's values differed by a median 0.013 eV (1%). But three of those searches ended with another path or site, and had values up to fourfold, or 1.5 eV, apart. RPBE has no dispersion term, so can put a state that dispersion binds, as it does a large adsorbed molecule, far too high. The methods' agreement is therefore also counted without it."], "members": [{"member": "Ge", "note": "Its own record lists a doubt. Its largest rise ends at a product far above its lowest. Its barrier is out of a deeper well, in which a ligand has passed to the surface. Its saddle is very loose, or another motion's.", "r²SCAN+rVV10": 1.1, "HSE06-D3(BJ)": 1.22, "rev-vdW-DF2": 0.99, "RPBE": 0.99}, {"member": "Sn", "note": "Its own record lists a doubt.", "r²SCAN+rVV10": 1.22, "HSE06-D3(BJ)": 1.17, "rev-vdW-DF2": 1.12, "RPBE": 1.06}], "agreement": {"margin": 0.03, "all methods but RPBE": {"on_each_member's_sign": {"agree": 2, "disagree": 0}, "on_each_pair's_order": {"agree": 0, "disagree": 1}}, "all methods": {"on_each_member's_sign": {"agree": 2, "disagree": 0}, "on_each_pair's_order": {"agree": 0, "disagree": 1}}, "HSE06-D3(BJ) against r²SCAN+rVV10": {"on_each_member's_sign": {"agree": 2, "disagree": 0}, "on_each_pair's_order": {"agree": 0, "disagree": 1}, "mean_difference": 0.035, "mean_absolute_difference_as_percent_of_the_mean_size": 7.3, "mean_absolute_difference_in_changes_between_members_as_percent_of_their_mean_size": 141.7}, "rev-vdW-DF2 against r²SCAN+rVV10": {"on_each_member's_sign": {"agree": 2, "disagree": 0}, "on_each_pair's_order": {"agree": 1, "disagree": 0}, "mean_difference": -0.105, "mean_absolute_difference_as_percent_of_the_mean_size": 9.1, "mean_absolute_difference_in_changes_between_members_as_percent_of_their_mean_size": 8.3}, "RPBE against r²SCAN+rVV10": {"on_each_member's_sign": {"agree": 2, "disagree": 0}, "on_each_pair's_order": {"agree": 1, "disagree": 0}, "mean_difference": -0.135, "mean_absolute_difference_as_percent_of_the_mean_size": 11.6, "mean_absolute_difference_in_changes_between_members_as_percent_of_their_mean_size": 41.7}}}, {"quantity": "the largest rise on the whole way from the reactants to the products, any desorption included, in eV", "methods_and_checks": ["Plane-wave PAW DFT on slabs in VASP 6.6.1, with no zero-point terms. A learned potential proposed the structures, r²SCAN+rVV10 converged them, and any other method is a single point on those. This sort of step missed our check against measurements. Against 4 measured apparent activation energies, of silanes with silica's OH and of water with Al–CH₃, with zero-point terms added, r²SCAN+rVV10 was off by 0.27 eV on average (31% of their mean size), and too low in 2. On the same structures the error was 0.26 eV (30%) in HSE06-D3(BJ), 0.28 eV (33%) in rev-vdW-DF2, 0.48 eV (56%) in RPBE. Of 5 differences over 0.3 eV between those cases, r²SCAN+rVV10 had the right sign in 3, and was off by 0.45 eV (55%) on average. One reference was measured in supercritical CO₂, and one is our slope through two measured rates. No barrier of a metal precursor, or on a nitride, was checked. As a rough test of energies, one molecule's ligand exchanges in r²SCAN+rVV10 released this share of a whole cycle's measured heat, which includes the film's condensation: 72% for Al₂O₃. These checks, and any counts of repeated searches, are from calculations in our DFT code, another code. On our DFT code's structures for 81 cases, VASP's barriers and energies differed from that code's by a mean 0.016 eV in r²SCAN+rVV10 (1.4% of their mean size), by 0.009 eV or less in HSE06-D3(BJ) and RPBE (under 1%), and by 0.031 eV in rev-vdW-DF2 (3%). In the 38 quickest of 64 cases that were repeated whole, r²SCAN+rVV10's values differed by a median 0.013 eV (1%). But three of those searches ended with another path or site, and had values up to fourfold, or 1.5 eV, apart. RPBE has no dispersion term, so can put a state that dispersion binds, as it does a large adsorbed molecule, far too high. The methods' agreement is therefore also counted without it."], "members": [{"member": "Ge", "note": "Its own record lists a doubt. Its largest rise ends at a product far above its lowest. Its barrier is out of a deeper well, in which a ligand has passed to the surface.", "r²SCAN+rVV10": 1.7, "HSE06-D3(BJ)": 1.82, "rev-vdW-DF2": 1.51, "RPBE": 0.99}, {"member": "Sn", "note": "Its own record lists a doubt.", "r²SCAN+rVV10": 1.46, "HSE06-D3(BJ)": 1.48, "rev-vdW-DF2": 1.26, "RPBE": 1.14}], "agreement": {"margin": 0.03, "all methods but RPBE": {"on_each_member's_sign": {"agree": 2, "disagree": 0}, "on_each_pair's_order": {"agree": 1, "disagree": 0}}, "all methods": {"on_each_member's_sign": {"agree": 2, "disagree": 0}, "on_each_pair's_order": {"agree": 0, "disagree": 1}}, "HSE06-D3(BJ) against r²SCAN+rVV10": {"on_each_member's_sign": {"agree": 2, "disagree": 0}, "on_each_pair's_order": {"agree": 1, "disagree": 0}, "mean_difference": 0.07, "mean_absolute_difference_as_percent_of_the_mean_size": 4.4, "mean_absolute_difference_in_changes_between_members_as_percent_of_their_mean_size": 41.7}, "rev-vdW-DF2 against r²SCAN+rVV10": {"on_each_member's_sign": {"agree": 2, "disagree": 0}, "on_each_pair's_order": {"agree": 1, "disagree": 0}, "mean_difference": -0.195, "mean_absolute_difference_as_percent_of_the_mean_size": 12.3, "mean_absolute_difference_in_changes_between_members_as_percent_of_their_mean_size": 4.2}, "RPBE against r²SCAN+rVV10": {"on_each_member's_sign": {"agree": 2, "disagree": 0}, "on_each_pair's_order": {"agree": 0, "disagree": 1}, "mean_difference": -0.515, "mean_absolute_difference_as_percent_of_the_mean_size": 32.6, "mean_absolute_difference_in_changes_between_members_as_percent_of_their_mean_size": 162.5}}}, {"quantity": "the saddle's energy from the gas, in eV", "methods_and_checks": ["Plane-wave PAW DFT on slabs in VASP 6.6.1, with no zero-point terms. A learned potential proposed the structures, r²SCAN+rVV10 converged them, and any other method is a single point on those. This sort of step missed our check against measurements. Against 4 measured apparent activation energies, of silanes with silica's OH and of water with Al–CH₃, with zero-point terms added, r²SCAN+rVV10 was off by 0.27 eV on average (31% of their mean size), and too low in 2. On the same structures the error was 0.26 eV (30%) in HSE06-D3(BJ), 0.28 eV (33%) in rev-vdW-DF2, 0.48 eV (56%) in RPBE. Of 5 differences over 0.3 eV between those cases, r²SCAN+rVV10 had the right sign in 3, and was off by 0.45 eV (55%) on average. One reference was measured in supercritical CO₂, and one is our slope through two measured rates. No barrier of a metal precursor, or on a nitride, was checked. As a rough test of energies, one molecule's ligand exchanges in r²SCAN+rVV10 released this share of a whole cycle's measured heat, which includes the film's condensation: 72% for Al₂O₃. These checks, and any counts of repeated searches, are from calculations in our DFT code, another code. On our DFT code's structures for 81 cases, VASP's barriers and energies differed from that code's by a mean 0.016 eV in r²SCAN+rVV10 (1.4% of their mean size), by 0.009 eV or less in HSE06-D3(BJ) and RPBE (under 1%), and by 0.031 eV in rev-vdW-DF2 (3%). In the 38 quickest of 64 cases that were repeated whole, r²SCAN+rVV10's values differed by a median 0.013 eV (1%). But three of those searches ended with another path or site, and had values up to fourfold, or 1.5 eV, apart. RPBE has no dispersion term, so can put a state that dispersion binds, as it does a large adsorbed molecule, far too high. The methods' agreement is therefore also counted without it."], "members": [{"member": "Ge", "note": "Its own record lists a doubt. Its largest rise ends at a product far above its lowest. Its barrier is out of a deeper well, in which a ligand has passed to the surface. Its saddle is very loose, or another motion's.", "r²SCAN+rVV10": -0.97, "HSE06-D3(BJ)": -1.02, "rev-vdW-DF2": -0.73, "RPBE": 0.73}, {"member": "Sn", "note": "Its own record lists a doubt.", "r²SCAN+rVV10": -0.95, "HSE06-D3(BJ)": -1.0, "rev-vdW-DF2": -0.59, "RPBE": 1.14}], "agreement": {"margin": 0.03, "all methods but RPBE": {"on_each_member's_sign": {"agree": 2, "disagree": 0}, "on_each_pair's_order": {"agree": 0, "disagree": 0, "too_close_to_tell": 1}}, "all methods": {"on_each_member's_sign": {"agree": 0, "disagree": 2}, "on_each_pair's_order": {"agree": 0, "disagree": 0, "too_close_to_tell": 1}}, "HSE06-D3(BJ) against r²SCAN+rVV10": {"on_each_member's_sign": {"agree": 2, "disagree": 0}, "on_each_pair's_order": {"agree": 0, "disagree": 0, "too_close_to_tell": 1}, "mean_difference": -0.05, "mean_absolute_difference_as_percent_of_the_mean_size": 5.2, "mean_absolute_difference_in_changes_between_members_as_percent_of_their_mean_size": null}, "rev-vdW-DF2 against r²SCAN+rVV10": {"on_each_member's_sign": {"agree": 2, "disagree": 0}, "on_each_pair's_order": {"agree": 0, "disagree": 0, "too_close_to_tell": 1}, "mean_difference": 0.3, "mean_absolute_difference_as_percent_of_the_mean_size": 31.2, "mean_absolute_difference_in_changes_between_members_as_percent_of_their_mean_size": null}, "RPBE against r²SCAN+rVV10": {"on_each_member's_sign": {"agree": 0, "disagree": 2}, "on_each_pair's_order": {"agree": 0, "disagree": 0, "too_close_to_tell": 1}, "mean_difference": 1.9, "mean_absolute_difference_as_percent_of_the_mean_size": 197.4, "mean_absolute_difference_in_changes_between_members_as_percent_of_their_mean_size": null}}}, {"quantity": "the adsorption energy, in eV", "methods_and_checks": ["Plane-wave PAW DFT on slabs in VASP 6.6.1, with no zero-point terms. A learned potential proposed the structures, r²SCAN+rVV10 converged them, and any other method is a single point on those. This sort of step missed our check against measurements. Against 4 measured apparent activation energies, of silanes with silica's OH and of water with Al–CH₃, with zero-point terms added, r²SCAN+rVV10 was off by 0.27 eV on average (31% of their mean size), and too low in 2. On the same structures the error was 0.26 eV (30%) in HSE06-D3(BJ), 0.28 eV (33%) in rev-vdW-DF2, 0.48 eV (56%) in RPBE. Of 5 differences over 0.3 eV between those cases, r²SCAN+rVV10 had the right sign in 3, and was off by 0.45 eV (55%) on average. One reference was measured in supercritical CO₂, and one is our slope through two measured rates. No barrier of a metal precursor, or on a nitride, was checked. As a rough test of energies, one molecule's ligand exchanges in r²SCAN+rVV10 released this share of a whole cycle's measured heat, which includes the film's condensation: 72% for Al₂O₃. These checks, and any counts of repeated searches, are from calculations in our DFT code, another code. On our DFT code's structures for 81 cases, VASP's barriers and energies differed from that code's by a mean 0.016 eV in r²SCAN+rVV10 (1.4% of their mean size), by 0.009 eV or less in HSE06-D3(BJ) and RPBE (under 1%), and by 0.031 eV in rev-vdW-DF2 (3%). In the 38 quickest of 64 cases that were repeated whole, r²SCAN+rVV10's values differed by a median 0.013 eV (1%). But three of those searches ended with another path or site, and had values up to fourfold, or 1.5 eV, apart. RPBE has no dispersion term, so can put a state that dispersion binds, as it does a large adsorbed molecule, far too high. The methods' agreement is therefore also counted without it."], "members": [{"member": "Ge", "note": "Its own record lists a doubt. Its largest rise ends at a product far above its lowest. Its barrier is out of a deeper well, in which a ligand has passed to the surface.", "r²SCAN+rVV10": -1.53, "HSE06-D3(BJ)": -1.62, "rev-vdW-DF2": -1.16, "RPBE": 0.5}, {"member": "Sn", "note": "Its own record lists a doubt.", "r²SCAN+rVV10": -2.17, "HSE06-D3(BJ)": -2.17, "rev-vdW-DF2": -1.71, "RPBE": 0.08}], "agreement": {"margin": 0.03, "all methods but RPBE": {"on_each_member's_sign": {"agree": 2, "disagree": 0}, "on_each_pair's_order": {"agree": 1, "disagree": 0}}, "all methods": {"on_each_member's_sign": {"agree": 0, "disagree": 2}, "on_each_pair's_order": {"agree": 1, "disagree": 0}}, "HSE06-D3(BJ) against r²SCAN+rVV10": {"on_each_member's_sign": {"agree": 2, "disagree": 0}, "on_each_pair's_order": {"agree": 1, "disagree": 0}, "mean_difference": -0.045, "mean_absolute_difference_as_percent_of_the_mean_size": 2.4, "mean_absolute_difference_in_changes_between_members_as_percent_of_their_mean_size": 14.1}, "rev-vdW-DF2 against r²SCAN+rVV10": {"on_each_member's_sign": {"agree": 2, "disagree": 0}, "on_each_pair's_order": {"agree": 1, "disagree": 0}, "mean_difference": 0.415, "mean_absolute_difference_as_percent_of_the_mean_size": 22.4, "mean_absolute_difference_in_changes_between_members_as_percent_of_their_mean_size": 14.1}, "RPBE against r²SCAN+rVV10": {"on_each_member's_sign": {"agree": 0, "disagree": 2}, "on_each_pair's_order": {"agree": 1, "disagree": 0}, "mean_difference": 2.14, "mean_absolute_difference_as_percent_of_the_mean_size": 115.7, "mean_absolute_difference_in_changes_between_members_as_percent_of_their_mean_size": 34.4}}}, {"quantity": "the reaction energy, in eV", "methods_and_checks": ["Plane-wave PAW DFT on slabs in VASP 6.6.1, with no zero-point terms. A learned potential proposed the structures, r²SCAN+rVV10 converged them, and any other method is a single point on those. This sort of step missed our check against measurements. Against 4 measured apparent activation energies, of silanes with silica's OH and of water with Al–CH₃, with zero-point terms added, r²SCAN+rVV10 was off by 0.27 eV on average (31% of their mean size), and too low in 2. On the same structures the error was 0.26 eV (30%) in HSE06-D3(BJ), 0.28 eV (33%) in rev-vdW-DF2, 0.48 eV (56%) in RPBE. Of 5 differences over 0.3 eV between those cases, r²SCAN+rVV10 had the right sign in 3, and was off by 0.45 eV (55%) on average. One reference was measured in supercritical CO₂, and one is our slope through two measured rates. No barrier of a metal precursor, or on a nitride, was checked. As a rough test of energies, one molecule's ligand exchanges in r²SCAN+rVV10 released this share of a whole cycle's measured heat, which includes the film's condensation: 72% for Al₂O₃. These checks, and any counts of repeated searches, are from calculations in our DFT code, another code. On our DFT code's structures for 81 cases, VASP's barriers and energies differed from that code's by a mean 0.016 eV in r²SCAN+rVV10 (1.4% of their mean size), by 0.009 eV or less in HSE06-D3(BJ) and RPBE (under 1%), and by 0.031 eV in rev-vdW-DF2 (3%). In the 38 quickest of 64 cases that were repeated whole, r²SCAN+rVV10's values differed by a median 0.013 eV (1%). But three of those searches ended with another path or site, and had values up to fourfold, or 1.5 eV, apart. RPBE has no dispersion term, so can put a state that dispersion binds, as it does a large adsorbed molecule, far too high. The methods' agreement is therefore also counted without it."], "members": [{"member": "Ge", "note": "Its own record lists a doubt. Its largest rise ends at a product far above its lowest. Its barrier is out of a deeper well, in which a ligand has passed to the surface.", "r²SCAN+rVV10": -0.88, "HSE06-D3(BJ)": -1.01, "rev-vdW-DF2": -0.64, "RPBE": 0.45}, {"member": "Sn", "note": "Its own record lists a doubt.", "r²SCAN+rVV10": -0.97, "HSE06-D3(BJ)": -1.1, "rev-vdW-DF2": -0.72, "RPBE": 0.42}], "agreement": {"margin": 0.03, "all methods but RPBE": {"on_each_member's_sign": {"agree": 2, "disagree": 0}, "on_each_pair's_order": {"agree": 1, "disagree": 0}}, "all methods": {"on_each_member's_sign": {"agree": 0, "disagree": 2}, "on_each_pair's_order": {"agree": 0, "disagree": 0, "too_close_to_tell": 1}}, "HSE06-D3(BJ) against r²SCAN+rVV10": {"on_each_member's_sign": {"agree": 2, "disagree": 0}, "on_each_pair's_order": {"agree": 1, "disagree": 0}, "mean_difference": -0.13, "mean_absolute_difference_as_percent_of_the_mean_size": 14.1, "mean_absolute_difference_in_changes_between_members_as_percent_of_their_mean_size": 0.0}, "rev-vdW-DF2 against r²SCAN+rVV10": {"on_each_member's_sign": {"agree": 2, "disagree": 0}, "on_each_pair's_order": {"agree": 1, "disagree": 0}, "mean_difference": 0.245, "mean_absolute_difference_as_percent_of_the_mean_size": 26.5, "mean_absolute_difference_in_changes_between_members_as_percent_of_their_mean_size": 11.1}, "RPBE against r²SCAN+rVV10": {"on_each_member's_sign": {"agree": 0, "disagree": 2}, "on_each_pair's_order": {"agree": 0, "disagree": 0, "too_close_to_tell": 1}, "mean_difference": 1.36, "mean_absolute_difference_as_percent_of_the_mean_size": 147.0, "mean_absolute_difference_in_changes_between_members_as_percent_of_their_mean_size": 66.7}}}]}